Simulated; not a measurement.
{"formula": "C14H10BrNO2", "space_group": "P-1", "property": "orbital make-up of the electronic states", "method": {"name": "r²SCAN+rVV10, with Löwdin's projections of the states", "program": "our DFT code", "known_error": "In our tests on 61 crystals, our DFT code and VASP agreed within 0.05 eV on a centre and 1 point on a share nine times in ten, but another choice of orbitals often changes a share by 10 to 60% of itself, and typically moves a centre by 0.1 eV, or by 0.3 for an early metal's d and 0.7 for a metal's p."}, "notes": ["Our DFT code projects the states on free atoms' orbitals, made orthogonal by Löwdin's method, and our own script averages over energy, so counts and shares are approximate.", "A shell's centre is the mean energy of the middle 80% of its filled states, over all its element's atoms, and its marks are the means around their 10% and 90% points. Its count includes its share of the bonds, so a formally empty shell has one too.", "Energies are from the valence-band top, and states are counted down to −12 eV. A shell may have gaps between its marks, so its centre is a mean and needn't be a level. Weight in a distant band can pull a mark far out, and the centre too.", "The shares of the highest filled and the lowest empty state are means over any states that are degenerate with them. Those within 0.3 eV can differ, since a flatter band nearby can outweigh that state.", "The rest of the states lies in shells that aren't named, such as most elements' outer s, or in no orbital, as between the atoms.", "These states are calculated without spin–orbit coupling, which would split Br 4p.", "The remaining notes are on the crystal's structure and ground state.", "In a crystal of molecules, the gap in r²SCAN+rVV10 was typically 35 to 45% narrower than by G₀W₀ in our tests."], "caution": "Some of these results are doubtful; see the notes after them.", "values": {"filled_shells": {"C 2p": {"electrons_per_atom": 2.7, "centre_eV": -4.93, "lower_mark_eV": -9.5, "upper_mark_eV": -0.9}, "H 1s": {"electrons_per_atom": 0.7, "centre_eV": -5.69, "lower_mark_eV": -9.6, "upper_mark_eV": -3.0}, "O 2p": {"electrons_per_atom": 4.4, "centre_eV": -4.55, "lower_mark_eV": -9.2, "upper_mark_eV": -1.6}, "N 2p": {"electrons_per_atom": 3.2, "centre_eV": -5.88, "lower_mark_eV": -10.8, "upper_mark_eV": -0.8}, "Br 4p": {"electrons_per_atom": 5.0, "centre_eV": -2.73, "lower_mark_eV": -5.9, "upper_mark_eV": -1.1}}, "shares_within_0.3_eV_of_the_valence_band_top_percent": {"C 2p": 60, "N 2p": 18, "O 2p": 15, "Br 4p": 5, "H 1s": 1, "the rest": 1}, "shares_within_0.3_eV_of_the_conduction_band_bottom_percent": {"C 2p": 84, "Br 4p": 3, "O 2p": 2, "H 1s": 1, "N 2p": 1, "the rest": 9}, "shares_of_the_highest_filled_state_percent": {"C 2p": 66, "N 2p": 16, "O 2p": 11, "Br 4p": 5, "the rest": 1}, "shares_of_the_lowest_empty_state_percent": {"C 2p": 85, "O 2p": 2, "Br 4p": 2, "N 2p": 1, "H 1s": 1, "the rest": 10}}, "structure": {"cell": {"a": 5.262, "b": 9.932, "c": 11.572, "alpha": 108.88, "beta": 101.97, "gamma": 92.28}, "sites": [["C", "2i", 0.0026, 0.1764, 0.158], ["C", "2i", 0.0523, 0.327, 0.7095], ["C", "2i", 0.0754, 0.4752, 0.7382], ["C", "2i", 0.0602, 0.4442, 0.1777], ["C", "2i", 0.1055, 0.74, 0.2379], ["C", "2i", 0.2156, 0.5159, 0.1261], ["C", "2i", 0.2199, 0.1434, 0.2487], ["C", "2i", 0.2457, 0.6618, 0.1538], ["C", "2i", 0.2536, 0.2845, 0.0469], ["C", "2i", 0.2636, 0.216, 0.3778], ["C", "2i", 0.3612, 0.909, 0.5849], ["C", "2i", 0.3874, 0.044, 0.2042], ["C", "2i", 0.4047, 0.9825, 0.7129], ["C", "2i", 0.4728, 0.1906, 0.4604], ["H", "2i", 0.0561, 0.9143, 0.9292], ["H", "2i", 0.1222, 0.8555, 0.2634], ["H", "2i", 0.1691, 0.8001, 0.8041], ["H", "2i", 0.1587, 0.264, 0.6442], ["H", "2i", 0.1343, 0.2934, 0.4136], ["H", "2i", 0.1989, 0.9288, 0.5199], ["H", "2i", 0.278, 0.0603, 0.7505], ["H", "2i", 0.3714, 0.7122, 0.1126], ["H", "2i", 0.3592, 0.9879, 0.1044], ["H", "2i", 0.491, 0.7509, 0.4397], ["O", "2i", 0.3276, 0.176, 0.9863], ["O", "2i", 0.3319, 0.4178, 0.0462], ["N", "2i", 0.0853, 0.2997, 0.1253], ["Br", "2i", 0.2907, 0.5578, 0.6602]], "relaxed_in": "r²SCAN+rVV10", "starting_structure": "a measured one from the Crystallography Open Database"}, "ground_state": {"method": "r²SCAN+rVV10", "program": "our DFT code", "energy_above_hull_meV_per_atom": 257, "magnetic_order": "none"}, "notes_on_the_results": {"notes": ["What a shell has below the lowest energy that is counted, as in the 2s bands of N, O and F, is left out, so its count can be short. That limit may run through a band here, so the marks and centres of N 2p may depend on it."]}, "run_times": {"this_property": ["Our DFT code, r²SCAN+rVV10 single point with density of states (56 atoms, 45 k-points, 396-point k-mesh for the density of states): 2.4 min on 16 vCPUs (AMD EPYC)."]}}